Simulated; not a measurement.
{"formula": "AlMoF6", "space_group": "Fm-3m", "property": "refractive index and optical absorption", "method": {"name": "r²SCAN+U by independent particles, moved to HSE06's gap, without excitons, local fields, phonons or spin–orbit coupling", "program": "dft", "known_error": "We have no test on magnets, and in our tests on 54 other crystals with direct gaps over 1.2 eV, it missed the refractive index measured below the gap by 3% on average."}, "notes": ["In a magnet one shift for all transitions is crude, and those within an ion's own shell, which colour many such crystals, are missing. Its magnetic order, with its orbitals, has less symmetry than the given structure, and so adds to any difference between polarisations. Domains, or warmth, would average that part out.", "The onsets share the error of HSE06's gap. In our one test on a magnet of a 4d or 5d metal HSE06's gap was about 2 eV wider than the measured one, and in 44 magnetic insulators of 3d metals it missed by 0.7 eV on average.", "The remaining notes are on the crystal's structure and ground state.", "The gap in r²SCAN+U may be too narrow, but a U on Mo or W can also open a gap in a crystal that is really a metal.", "r²SCAN+U can choose the wrong magnetic order, or give one to a crystal that really has none."], "caution": "Some of these results are doubtful; see the notes after them.", "values": {"refractive_index_at_long_wavelengths": 1.45, "electronic_permittivity": 2.11, "refractive_index_at_589_nm": 1.46, "abbe_number": 70, "onset_of_direct_absorption_at_1_per_μm_eV": 5.22, "onset_above_band_gap_eV": 0.71, "onset_of_direct_absorption_at_10_per_μm_eV": 8.08, "direct_absorption_at_589_nm_per_μm": 0, "efficiency_of_an_ideal_solar_cell_0.5_μm_thick_by_direct_absorption_percent": 0.0}, "structure": {"cell": {"a": 7.715}, "sites": [["Al", "4a", 0, 0, 0], ["Mo", "4b", 0.5, 0.5, 0.5], ["F", "24e", 0.2333, 0, 0]], "relaxed_in": "r²SCAN+U (U = 2.7 eV on Mo)", "starting_structure": "a calculated one, made by putting other elements into a structure from the Materials Project or the Crystallography Open Database and relaxing it with the learned potential PET-OMat"}, "ground_state": {"method": "r²SCAN+U", "program": "dft", "energy_above_hull_meV_per_atom": 25, "magnetic_order": "antiferromagnetic"}, "notes_on_the_results": {"notes": ["Every transition is moved down by 0.02 eV, which makes the least direct gap 4.60 eV, as in HSE06. The band gap in HSE06 is 4.51 eV, and without phonons nothing is absorbed between the two.", "The transition across r²SCAN+U's least direct gap is forbidden or nearly so: its Kane energy 2|p|²/m is under 0.01 eV. No transition at that point up to 3.0 eV higher has a mean Kane energy of 1 eV.", "Direct absorption that is under 1 per μm, but can still matter in a thick piece, begins at the least direct gap of 4.60 eV.", "The polarisations' onsets lie close together: their spread, from where one reaches 1 per μm to where all do, is 0.01 eV.", "Up to 12 eV, the mean ε₂, smoothed by 0.1 eV, has peaks of 0.15 at 5.3 eV, 2.0 at 8.7 eV, 2.6 at 10.3 eV and 2.5 at 11.4 eV.", "The order of its spins splits polarisations that the given structure makes alike, so the spread of the onsets is unsure, and the birefringence may owe something to that order."]}, "run_times": {"this_property": ["HSE06 single point, 2 runs (16 atoms, 32 k-points, spin-polarised): 14 to 15 s each on 16 vCPUs (AMD EPYC).", "PBEsol+U single point (16 atoms, 18 k-points, spin-polarised): 7 s on 4 vCPUs (AMD EPYC).", "r²SCAN+U single point with independent-particle optics (16 atoms, 216 k-points, 119 bands, k·p interpolation between the k-points, spin-polarised): 39 s on 16 vCPUs (AMD EPYC).", "r²SCAN+U single point with independent-particle optics (16 atoms, 216 k-points, 1 k-point for the optics, 41 empty bands, spin-polarised): 12 s on 16 vCPUs (AMD EPYC).", "Together these used 22 vCPU-minutes."]}}